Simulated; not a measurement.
{"formula": "InHfIrO6", "space_group": "P4_2nm", "property": "band gap", "method": {"name": "HSE06, without phonons or spin–orbit coupling", "program": "The DFT code (and the DFT code for the ground state's spin–orbit coupling)", "known_error": "In our one test on a magnet of a 4d or 5d metal HSE06's gap was about 2 eV wider than the measured one, and in 44 magnetic insulators of 3d metals it missed by 0.7 eV on average."}, "notes": ["Whether the gap is direct is judged in the zone of the magnetic cell, which is twice as large as the crystal's primitive cell and folds its bands.", "Spin–orbit coupling, which is left out, may change this gap.", "An atomic sphere holds only a third to three quarters of a 4d or 5d ion's spin.", "The remaining notes are on the crystal's structure and ground state.", "The magnetic orders were compared without spin–orbit coupling, which is strong on Ir, and can change which is lowest.", "r²SCAN can choose the wrong magnetic order, or give one to a crystal that really has none."], "caution": "Some of these results are doubtful; see the notes after them.", "values": {"band_gap_eV": 1.8, "gap_type": "indirect", "least_direct_gap_eV": 1.86, "band_gap_with_spin_orbit_eV": null, "sizes_of_the_largest_moments_within_atomic_spheres_μB": {"Ir": 0.89, "O": 0.15}}, "structure": {"cell": {"a": 4.748, "c": 9.675}, "sites": [["In", "2a", 0, 0, 0], ["Hf", "2a", 0, 0, 0.334], ["Ir", "2a", 0, 0, 0.6665], ["O", "4c", 0.1851, 0.1851, 0.5052], ["O", "4c", 0.1928, 0.1928, 0.8207], ["O", "4c", 0.2137, 0.2137, 0.173]], "relaxed_in": "r²SCAN", "starting_structure": "a calculated one from the Alexandria database"}, "ground_state": {"method": "r²SCAN", "program": "The DFT code, and the DFT code for spin–orbit coupling, in r²SCAN's locally collinear form", "energy_above_hull_meV_per_atom": 71, "band_gap_eV": 0.57, "band_gap_with_spin_orbit_eV": 0.6, "magnetic_order": "antiferromagnetic"}, "notes_on_the_results": {"notes": ["HSE06 can hold up moments and open a false gap in a compound of a 4d or 5d metal that is really a metal, as many ruthenates and molybdates are.", "HSE06 with spin–orbit coupling isn't set up here for magnets. The change that the coupling makes in r²SCAN would leave a gap of 1.83 eV, but what it does to this partly filled shell there needn't hold in HSE06.", "The remaining notes are on the crystal's structure and ground state.", "By the formula's charges, its Ir has four 5d electrons, and in an octahedron spin–orbit coupling usually leaves such an ion with no moment (J = 0). So the real crystal may well have no moments on Ir, and no order of them. In our tests K₂OsBr₆ and Ba₂YIrO₆ kept their moments even with the coupling, though both are really non-magnetic (Warzanowski et al., doi:10.1103/PhysRevB.108.125120, 2023; and Hammerath et al., arXiv:1707.06027, 2017).", "The two runs' gaps are 0.63 eV with the coupling and 0.59 eV without it, and the gap that is given adds that change to the ground state's own.", "With spin–orbit coupling, Ir's spin density can point many ways within each atom, and r²SCAN has no unique form for that. The run with it takes the locally collinear form, which follows the spin's direction at each point. The gap and Ir's spin can depend strongly on that choice, and on the code. The projected form, which is the DFT code's default and takes only the spin along one axis, tends to give narrower gaps, and the multicollinear form wider ones. None is known to be the most accurate."]}, "run_times": {"this_property": ["HSE06 single point with band energies (36 atoms, 3×3×3 k-mesh, bands at 6 k-points, spin-polarised): 99 s on 32 vCPUs (AMD EPYC)."]}}